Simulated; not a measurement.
{"series": "A vacancy of O (3-fold in the interior), in a stack of orthorhombic Hf₀.₅Zr₀.₅O₂ between TiN(111) electrodes with 5.6 more O per nm², by its depth", "what_changes": "its depth", "about": "These values are gathered from the members' own records, and the series may have further members that aren't given here. A pair of members is compared in the methods that have both. The methods disagree on it if two put it in opposite orders, each by more than any stated margin, and it's otherwise too close to tell if one is within that margin. Signs are counted likewise. A percentage is null where the mean size is within the margin. Agreement between methods doesn't show that they're right.", "quantities": [{"quantity": "the formation energy at the electrode's Fermi level, with atoms from their elements, in eV", "methods_and_checks": ["Plane-wave PAW DFT, with waves that fade out about a cutoff of 510 eV and end at 561, a shifted 2×2×1 k-mesh and 0.2 eV of Gaussian smearing, extrapolated to none. The meta-GGA r²SCAN relaxed all the atoms, and so did the screened hybrid HSE06 for a defect that was put over 3.5 Å into the oxide. The other values, with the meta-GGA LAK's and the GGA PBEsol's, are single points on r²SCAN's structures. Each functional's last run had a search for lower electronic states, and a free spin unless a note says otherwise. A hybrid gives the oxide the widest gap of these, and is the least suited to the metal. Against 10 measured barriers for electrons, in stacks with stoichiometric interfaces, HSE06 was 1.34 eV off on average (42% of their size), mostly too low. That failed our check, as it did no better between like cases than predicting no change. Against 8 measured barriers for electrons, in stacks with oxidised interfaces, HSE06 was 0.80 eV off on average (25% of their size), mostly too low. That failed our check, as it did no better between like cases than predicting no change. A defect's shift of the barrier had the measured sign in 9 of 9 cases in HSE06, as a median over sites, though 7 of those medians were under 0.1 eV. No formation energy or size of a shift was checked. The cell is neutral, so any charge on the defect comes from the electrodes, whose Fermi level sets it. Every value is for this cell's 6.3 × 10¹³ defects per cm², with no correction to a lone defect. Inside the oxide that density favours smaller charges, lowers a positive defect's levels and raises a negative one's. No value has vibrations or temperature. The oxide's first layer at interface 1 is polarised the other way, which makes a head-to-head wall about 5 Å in, with an extra O atom. The Zr atoms at the head-to-head wall can trap electrons, which then count in the charge state of a defect beside them."], "members": [{"member": "1.5 Å from the electrode's outer plane at interface 1, where O146 had three Ti and two Hf", "note": "In r²SCAN N106 has left its own site and taken the O's, so the values include that move, and the vacancy is no longer at the place given. In LAK, r²SCAN and PBEsol the oxide's inner atoms hold a little charge at the Fermi level, in the tails of the electrode's states or in states of their own. The clean oxide has filled states of its own in its gap, 1.1 eV under the Fermi level in r²SCAN. With a free spin HSE06 makes a false magnet of this electrode (0.19 μB on its average atom), so its values here have no spin.", "HSE06": 4.9, "LAK": 5.0, "r²SCAN": 5.27, "PBEsol": 5.19}, {"member": "3.9 Å from the electrode's outer plane at interface 1, in the orthorhombic Hf₀.₅Zr₀.₅O₂, where O172 had two Hf and one Zr", "note": "The functionals give it different charges, as the electrode's gain shows, and so different shifts. The barrier's shift is this form's, and not the defect's in general. In r²SCAN another form is 0.07 eV higher, and at this cell's density shifts it by +0.21 eV instead of +0.05. In LAK and r²SCAN the oxide's inner atoms hold a little charge at the Fermi level, in the tails of the electrode's states or in states of their own. The clean oxide has filled states of its own in its gap, 1.1 eV under the Fermi level in r²SCAN. With a free spin HSE06 makes a false magnet of this electrode (0.19 μB on its average atom), which its values here include.", "HSE06": 5.87, "LAK": 5.89, "r²SCAN": 6.04}, {"member": "7.1 Å from the electrode's outer plane at interface 1, in the orthorhombic Hf₀.₅Zr₀.₅O₂, where O224 had two Hf and one Zr", "note": "Its charge state is 0 in HSE06 and r²SCAN and −1 in LAK. In LAK and r²SCAN the oxide's inner atoms hold a little charge at the Fermi level, in the tails of the electrode's states or in states of their own. In HSE06 charge −1 is only 0.09 eV higher. In r²SCAN charge −1 is only 0.02 eV higher. The clean oxide has filled states of its own in its gap, 1.1 eV under the Fermi level in r²SCAN. With a free spin HSE06 makes a false magnet of this electrode (0.19 μB on its average atom), which its values here include.", "HSE06": 6.1, "LAK": 6.18, "r²SCAN": 6.33}, {"member": "8.8 Å from the electrode's outer plane at interface 2, in the orthorhombic Hf₀.₅Zr₀.₅O₂, where O260 had two Zr and one Hf", "note": "Its charge state is 0 in HSE06, LAK and r²SCAN. In LAK and r²SCAN the oxide's inner atoms hold a little charge at the Fermi level, in the tails of the electrode's states or in states of their own. The clean oxide has filled states of its own in its gap, 1.1 eV under the Fermi level in r²SCAN. With a free spin HSE06 makes a false magnet of this electrode (0.19 μB on its average atom), which its values here include.", "HSE06": 6.39, "LAK": 6.54, "r²SCAN": 6.62}, {"member": "6.2 Å from the electrode's outer plane at interface 2, in the orthorhombic Hf₀.₅Zr₀.₅O₂, where O287 had two Hf and one Zr", "note": "Its charge state is 0 in HSE06, LAK and r²SCAN. In LAK and r²SCAN the oxide's inner atoms hold a little charge at the Fermi level, in the tails of the electrode's states or in states of their own. The clean oxide has filled states of its own in its gap, 1.1 eV under the Fermi level in r²SCAN. With a free spin HSE06 makes a false magnet of this electrode (0.19 μB on its average atom), which its values here include.", "HSE06": 6.37, "LAK": 6.53, "r²SCAN": 6.63}, {"member": "3.8 Å from the electrode's outer plane at interface 2, in the orthorhombic Hf₀.₅Zr₀.₅O₂, where O328 had two Zr and one Hf", "note": "In LAK and r²SCAN the oxide's inner atoms hold a little charge at the Fermi level, in the tails of the electrode's states or in states of their own. The clean oxide has filled states of its own in its gap, 1.1 eV under the Fermi level in r²SCAN. With a free spin HSE06 makes a false magnet of this electrode (0.19 μB on its average atom), which its values here include.", "HSE06": 5.9, "LAK": 5.96, "r²SCAN": 6.1}, {"member": "1.3 Å from the electrode's outer plane at interface 2, where O351 had three Ti and one Zr", "note": "In LAK, r²SCAN and PBEsol the oxide's inner atoms hold a little charge at the Fermi level, in the tails of the electrode's states or in states of their own. The clean oxide has filled states of its own in its gap, 1.1 eV under the Fermi level in r²SCAN. With a free spin HSE06 makes a false magnet of this electrode (0.19 μB on its average atom), so its values here have no spin.", "HSE06": 5.44, "LAK": 5.72, "r²SCAN": 5.76, "PBEsol": 5.41}], "agreement": {"margin": 0.05, "all methods": {"on_each_member's_sign": {"agree": 7, "disagree": 0}, "on_each_pair's_order": {"agree": 19, "disagree": 0, "too_close_to_tell": 2}}, "LAK against HSE06": {"on_each_member's_sign": {"agree": 7, "disagree": 0}, "on_each_pair's_order": {"agree": 19, "disagree": 0, "too_close_to_tell": 2}, "mean_difference": 0.121, "mean_absolute_difference_as_percent_of_the_mean_size": 2.1, "mean_absolute_difference_in_changes_between_members_as_percent_of_their_mean_size": 16.0}, "r²SCAN against HSE06": {"on_each_member's_sign": {"agree": 7, "disagree": 0}, "on_each_pair's_order": {"agree": 19, "disagree": 0, "too_close_to_tell": 2}, "mean_difference": 0.254, "mean_absolute_difference_as_percent_of_the_mean_size": 4.3, "mean_absolute_difference_in_changes_between_members_as_percent_of_their_mean_size": 13.3}, "PBEsol against HSE06": {"on_each_member's_sign": {"agree": 2, "disagree": 0}, "on_each_pair's_order": {"agree": 1, "disagree": 0}, "mean_difference": 0.13, "mean_absolute_difference_as_percent_of_the_mean_size": 3.1, "mean_absolute_difference_in_changes_between_members_as_percent_of_their_mean_size": 59.3}}}, {"quantity": "the shift of the electron barrier at the nearer interface, in eV", "methods_and_checks": ["Plane-wave PAW DFT, with waves that fade out about a cutoff of 510 eV and end at 561, a shifted 2×2×1 k-mesh and 0.2 eV of Gaussian smearing, extrapolated to none. The meta-GGA r²SCAN relaxed all the atoms, and so did the screened hybrid HSE06 for a defect that was put over 3.5 Å into the oxide. The other values, with the meta-GGA LAK's and the GGA PBEsol's, are single points on r²SCAN's structures. Each functional's last run had a search for lower electronic states, and a free spin unless a note says otherwise. A hybrid gives the oxide the widest gap of these, and is the least suited to the metal. Against 10 measured barriers for electrons, in stacks with stoichiometric interfaces, HSE06 was 1.34 eV off on average (42% of their size), mostly too low. That failed our check, as it did no better between like cases than predicting no change. Against 8 measured barriers for electrons, in stacks with oxidised interfaces, HSE06 was 0.80 eV off on average (25% of their size), mostly too low. That failed our check, as it did no better between like cases than predicting no change. A defect's shift of the barrier had the measured sign in 9 of 9 cases in HSE06, as a median over sites, though 7 of those medians were under 0.1 eV. No formation energy or size of a shift was checked. The cell is neutral, so any charge on the defect comes from the electrodes, whose Fermi level sets it. Every value is for this cell's 6.3 × 10¹³ defects per cm², with no correction to a lone defect. Inside the oxide that density favours smaller charges, lowers a positive defect's levels and raises a negative one's. No value has vibrations or temperature. The oxide's first layer at interface 1 is polarised the other way, which makes a head-to-head wall about 5 Å in, with an extra O atom. The Zr atoms at the head-to-head wall can trap electrons, which then count in the charge state of a defect beside them."], "members": [{"member": "1.5 Å from the electrode's outer plane at interface 1, where O146 had three Ti and two Hf", "note": "In r²SCAN N106 has left its own site and taken the O's, so the values include that move, and the vacancy is no longer at the place given. In LAK, r²SCAN and PBEsol the oxide's inner atoms hold a little charge at the Fermi level, in the tails of the electrode's states or in states of their own. The clean oxide has filled states of its own in its gap, 1.1 eV under the Fermi level in r²SCAN. With a free spin HSE06 makes a false magnet of this electrode (0.19 μB on its average atom), so its values here have no spin.", "HSE06": 0.17, "LAK": 0.12, "r²SCAN": 0.12, "PBEsol": 0.09}, {"member": "3.9 Å from the electrode's outer plane at interface 1, in the orthorhombic Hf₀.₅Zr₀.₅O₂, where O172 had two Hf and one Zr", "note": "The functionals give it different charges, as the electrode's gain shows, and so different shifts. The barrier's shift is this form's, and not the defect's in general. In r²SCAN another form is 0.07 eV higher, and at this cell's density shifts it by +0.21 eV instead of +0.05. In LAK and r²SCAN the oxide's inner atoms hold a little charge at the Fermi level, in the tails of the electrode's states or in states of their own. The clean oxide has filled states of its own in its gap, 1.1 eV under the Fermi level in r²SCAN. With a free spin HSE06 makes a false magnet of this electrode (0.19 μB on its average atom), which its values here include.", "HSE06": 0.05, "LAK": 0.23, "r²SCAN": 0.05}, {"member": "3.8 Å from the electrode's outer plane at interface 2, in the orthorhombic Hf₀.₅Zr₀.₅O₂, where O328 had two Zr and one Hf", "note": "In LAK and r²SCAN the oxide's inner atoms hold a little charge at the Fermi level, in the tails of the electrode's states or in states of their own. The clean oxide has filled states of its own in its gap, 1.1 eV under the Fermi level in r²SCAN. With a free spin HSE06 makes a false magnet of this electrode (0.19 μB on its average atom), which its values here include.", "HSE06": 0.03, "LAK": 0.02, "r²SCAN": 0.02}, {"member": "1.3 Å from the electrode's outer plane at interface 2, where O351 had three Ti and one Zr", "note": "In LAK, r²SCAN and PBEsol the oxide's inner atoms hold a little charge at the Fermi level, in the tails of the electrode's states or in states of their own. The clean oxide has filled states of its own in its gap, 1.1 eV under the Fermi level in r²SCAN. With a free spin HSE06 makes a false magnet of this electrode (0.19 μB on its average atom), so its values here have no spin.", "HSE06": 0.02, "LAK": 0.02, "r²SCAN": 0.01, "PBEsol": 0.01}], "agreement": {"margin": 0.02, "all methods": {"on_each_member's_sign": {"agree": 2, "disagree": 0, "too_close_to_tell": 2}, "on_each_pair's_order": {"agree": 3, "disagree": 1, "too_close_to_tell": 2}}, "LAK against HSE06": {"on_each_member's_sign": {"agree": 2, "disagree": 0, "too_close_to_tell": 2}, "on_each_pair's_order": {"agree": 3, "disagree": 1, "too_close_to_tell": 2}, "mean_difference": 0.03, "mean_absolute_difference_as_percent_of_the_mean_size": 88.9, "mean_absolute_difference_in_changes_between_members_as_percent_of_their_mean_size": 148.9}, "r²SCAN against HSE06": {"on_each_member's_sign": {"agree": 2, "disagree": 0, "too_close_to_tell": 2}, "on_each_pair's_order": {"agree": 4, "disagree": 0, "too_close_to_tell": 2}, "mean_difference": -0.0175, "mean_absolute_difference_as_percent_of_the_mean_size": 25.9, "mean_absolute_difference_in_changes_between_members_as_percent_of_their_mean_size": 31.9}, "PBEsol against HSE06": {"on_each_member's_sign": {"agree": 1, "disagree": 0, "too_close_to_tell": 1}, "on_each_pair's_order": {"agree": 1, "disagree": 0}, "mean_difference": -0.045, "mean_absolute_difference_as_percent_of_the_mean_size": 47.4, "mean_absolute_difference_in_changes_between_members_as_percent_of_their_mean_size": 46.7}}}]}